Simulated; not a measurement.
{"formula": "TiVWAl", "space_group": "F-43m", "property": "magnetic ground state among collinear orders", "method": {"name": "r²SCAN", "program": "dft", "known_error": "On metals of V to Ni other than oxides and halides in our tests, it told rightly whether a magnet has a net moment or is an antiferromagnet in 82 of 96, made strong magnets' net moments 14% too large on average, and gave moments to 13 of 22 that have no magnetic order. Its competing phases and elements may have used any of our builds. Put on one zero, their energies agreed within 0.13 meV per atom in nine of ten, but about one magnetic run in fifty ended in another state."}, "notes": ["The moments are spins alone, and a site's is that within a sphere whose radius is about 0.4 of its atom's shortest bond.", "The values with spin–orbit coupling rest on a further run, with no atom moved and the spins started along c. All the others leave it out.", "Moments that are too large can reverse the polarisation's sign, as they do in iron.", "In our tests r²SCAN made most magnetic metals' net moments too large, a few by over half. A weak moment can be several times too large, and even a large one may not be real."], "caution": "Some of these results are doubtful; see the notes after them.", "structure": {"cell": {"a": 6.235}, "sites": [["Ti", "4a", 0, 0, 0], ["V", "4b", 0.5, 0.5, 0.5], ["W", "4c", 0.25, 0.25, 0.25], ["Al", "4d", 0.75, 0.75, 0.75]], "relaxed_in": "r²SCAN", "starting_structure": "a calculated one from the Alexandria database"}, "values": {"magnetic_order": "ferrimagnetic", "kind_of_order_is_decided_in_this_method": true, "net_moment_μB_per_formula_unit": 0.13, "magnetisation_T": 0.024, "site_moments_μB": {"Ti": -0.65, "V": 1.24, "W": -0.32}, "spin_polarisation_at_fermi_level_percent": -16, "with_spin_orbit": {"sizes_of_spin_moments_μB": {"Ti": 0.63, "V": 1.23, "W": 0.31}, "net_spin_moment_μB_per_formula_unit": 0.15}, "without_it_on_the_same_k_points": {"sizes_of_spin_moments_μB": {"Ti": 0.65, "V": 1.25, "W": 0.32}, "net_spin_moment_μB_per_formula_unit": 0.13}, "list_of_orders": [{"order": "the ground state's order (spins opposed in all of the Ti–V pairs at 3.12 Å)", "energy_meV_per_magnetic_atom": 0}, {"order": "no moments", "energy_meV_per_magnetic_atom": 29}]}, "ground_state": {"method": "r²SCAN", "program": "dft", "energy_above_hull_meV_per_atom": 40}, "notes_on_the_results": {"notes": ["By their coarse meshes of k-points, the list's energies can be several meV off.", "The polarisation is averaged over about 0.1 eV, and is negative since it favours the minority spin.", "Spins are opposed in all of the Ti–V pairs at 3.12 Å and in none of the Ti–Ti pairs at 4.41 Å.", "This is the lowest state found from ten collinear starts. The list's distances and energies, per Ti or V atom, are from rougher runs with fewer k-points, on the structure relaxed from parallel spins. Some spins of a parallel start turned over by themselves, so there is no relaxed parallel state to compare with."]}}